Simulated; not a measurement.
{"film": "amorphous In–Ga–Zn oxide (In:Ga:Zn = 2:2:1)", "defect": "one added H", "method": "Plane-wave PAW DFT in VASP 6.6.1, with the potentials In_d, Ga_d_GW, Zn, O and H, at 450 eV, in a periodic amorphous cell of about 72 metal atoms, made self-consistent at the one k-point (¼, ¼, ¼). Each run begins with a rough one in PBEsol, which in a charged cell gives a BRMIX warning, as it starts from neutral atoms. Every run is a single point at a structure that r²SCAN relaxed in our DFT code, in a cell that a learned potential had quenched. A defect's structure is a minimum from a search about one site. It needn't be the lowest there, nor its charge the stable one. The cell has one defect for about 100 O, and a uniform background cancels any charge. Its O are matched to the perfect film's by the least movement, which also names any vacant site, and a distance from the defect is from the nearest of that site and its H. r²SCAN and LAK are meta-GGAs, and HSE06 is a screened hybrid. A quadrupole coupling, as NMR sees it, is C_Q = eQV_zz/h, where V_zz is the largest principal value in size of the electric field gradient at the nucleus, with the atoms at rest and no spin. η is that tensor's asymmetry, from 0 to 1, and near 1 the sign of C_Q means little. Q is 2.85783 for ²H, −25.58 for ¹⁷O, 772 for ¹¹⁵In, 107 for ⁷¹Ga and 122 for ⁶⁷Zn, in mb (Pyykkö, Mol. Phys. 116, 1328, 2018), the last good to 8%. The cores are frozen, so their polarisation is left out. The atoms described are any H, any hydroxyl's O, the nearest metal to any H on metal and, where electrons are trapped, the nearby metal or pair of metals whose spheres gain most s electrons in r²SCAN. Beside an H, those must also match the metals that hold the electrons in our DFT code. If that leaves no O or no metal, the most changed one is added, which is that within 4 Å whose 1s level the defect moves most, up or down. In, Ga and Zn count as bonded to O within 2.65, 2.35 and 2.5 Å, and to H within 2.45, 2.2 and 2.25, and H to O within 1.3.", "film's_making": "The film is modelled by 8 cubic, periodic and stoichiometric cells of 168 atoms, with no surface and no hydrogen of their own. A learned potential cooled each from a melt, at 10 K/ps from 1,900 to 700 K, at no pressure. r²SCAN relaxed the cells to zero pressure, though a cube keeps a shear stress of about 1 GPa, and aged them: it put a vacancy (neutral, and +2) or a proton at each O, or a hydride beside each metal atom, relaxed, undid that and relaxed again, and kept any form that was over 0.04 eV lower with no O–O or metal–metal bond. A wider search can still find lower ones. A sputtered or ALD film isn't made so, and its structure may differ.", "known_errors": "Against PySCF's r²SCAN with all electrons in 11 small molecules, the gradients at In, Ga and Zn were on average 10 to 12% too small with the usual potentials, and 2 to 4% with semicore ones, which free the next s and p shells. With either they were about 4% too small at O, and 3% too large at H. In four cells of amorphous InGaZnO₄, semicore potentials raised In's by 10%, Ga's by 9% and Zn's by 4%. No value here is corrected for that. In five defects' cells with the usual potentials, a cutoff of 600 eV or four k-points moved an element's in r²SCAN by under 1% on average. No larger cell was tried, and no second code has repeated a film.", "lab_check": "Against seven measured couplings of Zn, Ga and O in crystalline oxides and hydroxides, r²SCAN's median miss was 20%, which misses our bar of 15%, LAK's 20% and HSE06's 18%. r²SCAN's were 20 to 26% too small at three Ga, 43% at the one Zn, and up to 17% too large at three O. With semicore potentials, which we tried afterwards, its median miss was 18%. We found none at In or H, or in a film.", "series": "Quadrupole couplings: added H atoms in amorphous In–Ga–Zn oxide (In:Ga:Zn = 2:2:1)", "cell": {"name": "cell 4, site 126", "atoms_with_no_defect": "In28 Ga28 Zn14 O98", "side_Å": 13.07, "film's_density_g/cm³": 5.88}, "charge": "−1", "hydrogen_is": "a hydroxyl", "atoms_within_4_Å_of_the_defect_or_described_below,_by_their_numbers_in_this_cell,_xyz_in_Å": "H 168: 0.00 0.00 0.00; O 149: 0.27 -0.60 -0.72; O 157: -1.40 0.42 1.42; Ga 50: 2.04 -1.22 -0.82; In 9: -0.73 -2.55 -0.42; O 90: -1.98 -2.07 1.07; O 126: -0.36 2.98 0.63; O 122: -2.59 0.52 -1.73; Ga 39: -1.14 2.07 2.10; O 93: 3.03 -0.68 0.61; In 18: -3.15 -0.44 0.15; O 143: 1.42 -3.00 -0.79; Ga 44: -1.98 -0.82 2.71; O 150: 1.41 -0.56 3.31; O 85: 2.94 2.41 0.78; O 164: -1.25 -2.62 -2.58; O 70: 3.00 -1.13 -2.37; In 0: 2.81 2.75 -1.41", "about_this_form": ["A wider search in r²SCAN has since found a lower form at this site and charge.", "In r²SCAN this form's highest filled level lies over the conduction edge or within 0.3 eV of it, so in a larger cell the band may take its electrons.", "Its H is bonded as at charge +1, and metals nearby trap the two further electrons. Except in Ga-rich films with no In, such forms nearly always lie over their site's form at +1 in HSE06, even with the Fermi level at the conduction edge.", "The film doesn't go back once this defect is undone, so its changes include a lasting rearrangement."], "nuclei": [{"nucleus": "²H of atom 168", "is": "a hydroxyl's H", "neighbours_(and_how_many_O_each_metal_has)": "nearest O at 0.978 and 2.04 Å; its O has Ga at 1.87 Å (4 O), In at 2.21 Å (5 O)", "C_Q_MHz": {"r²SCAN": 0.26, "LAK": 0.26, "HSE06": 0.261}, "η": {"r²SCAN": 0.05, "LAK": 0.06, "HSE06": 0.05}}, {"nucleus": "¹⁷O of atom 149", "is": "a hydroxyl's O", "neighbours_(and_how_many_O_each_metal_has)": "Ga at 1.87 Å (4 O), In at 2.21 Å (5 O); H at 0.978 Å", "from_the_defect_Å": 0.98, "in_the_perfect_film": "Ga at 1.84 Å (4 O), In at 2.09 Å (5 O), In at 2.17 Å (5 O)", "moved_from_there_Å": 0.32, "in_the_perfect_film_in_r²SCAN": {"C_Q_MHz": 4.38, "η": 0.36}, "C_Q_MHz": {"r²SCAN": -5.95, "LAK": -6.02, "HSE06": -6.03}, "η": {"r²SCAN": 0.92, "LAK": 0.84, "HSE06": 0.93}}, {"nucleus": "¹¹⁵In of atom 0", "is": "a metal with a share of the trapped electrons", "neighbours": "O at 2.22, 2.23 and 2.26 Å; nearest metal Ga at 2.85 Å", "from_the_defect_Å": 4.18, "in_the_perfect_film": "O at 2.08, 2.09, 2.12, 2.23 and 2.33 Å; nearest metal Ga at 3.07 Å", "moved_from_there_Å": 3.83, "s_electrons_gained_in_r²SCAN": 0.31, "in_the_perfect_film_in_r²SCAN": {"C_Q_MHz": -195, "η": 0.9}, "C_Q_MHz": {"r²SCAN": -286, "LAK": -293, "HSE06": -304}, "η": {"r²SCAN": 0.16, "LAK": 0.15, "HSE06": 0.13}}], "other_atoms_within_4_Å": {"columns": "the atom (and its neighbours), its distance from the defect in Å, C_Q in MHz in the perfect film in r²SCAN, the same here in r²SCAN, LAK and HSE06, and η here in r²SCAN", "rows": ["O 157 (InGa2) 2.04 2.73 3.51 3.25 3.67 0.49", "Ga 50 (4 O) 2.51 18.7 18.0 18.0 18.6 0.29", "In 9 (5 O) 2.68 286 360 354 381 0.58", "O 90 (In2Ga) 3.06 4.97 5.08 4.70 5.32 0.79", "O 126 (InGa2, was In2Ga) 3.07 5.67 4.30 3.96 4.50 0.72", "O 122 (In2Ga) 3.16 4.82 4.97 4.48 5.30 0.86", "Ga 39 (4 O) 3.16 -16.6 17.4 17.6 18.0 0.49", "O 93 (InGa2) 3.17 4.85 5.54 5.09 5.79 0.82", "In 18 (6 O, was 5 O) 3.18 -281 186 183 197 0.66", "O 143 (In2Ga2) 3.41 3.07 2.87 2.63 2.99 0.17", "Ga 44 (5 O, was 4 O) 3.45 -25.8 -25.8 -26.0 -26.9 0.50", "O 150 (In2Ga, was In3Ga) 3.64 3.20 4.77 4.39 4.99 0.89", "O 85 (In2Ga) 3.88 6.05 -5.19 -4.76 -5.54 0.91", "O 164 (In2GaZn, was InGaZn) 3.89 4.11 3.38 3.16 3.53 0.61", "O 70 (In2Ga) 3.98 4.95 5.33 4.84 5.65 0.34"]}, "run_times": ["r²SCAN ground state, with core levels and field gradients, in VASP, 2 runs (168 to 169 atoms): 411 to 670 s each on 16 vCPUs (AMD EPYC).", "LAK ground state, with core levels and field gradients, in VASP (169 atoms): 621 s on 16 vCPUs (Intel Xeon).", "HSE06 ground state, with core levels and field gradients, in VASP (169 atoms): 2,397 s on 16 vCPUs (AMD EPYC)."]}